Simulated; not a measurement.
{"formula": "NpO2(IO3)", "space_group": "Pna2_1", "property": "spontaneous polarisation and its reversal", "method": {"name": "r²SCAN, by the Berry phase along a path from a relaxed non-polar structure, at 0 K", "program": "The DFT code, with our own scripts for that structure, the path, the branch and the barrier", "known_error": "In our tests on 22 ferroelectric phases, the polarisation at 0 K was typically 28% from the one measured at finite temperature and usually too high, by half or more in all five with barriers under 5 meV per atom. At worst it was 6.6 times the measured one in SrBi₂Ta₂O₉ and 3.5 times in Sn₂P₂S₆, or 1.9 and 2.3 times other published values, which we took up only after seeing those misses. No measurement tests the barrier or the field."}, "notes": ["The polarisation by this route is the change from the reference, a non-polar structure halfway to the reversed crystal, on the one branch that the Berry phase follows over 11 points of a path from there to the crystal, which are interpolated and not relaxed. It is the charge that this route carries, and one that moves other atoms, or turns whole molecules, can give another size or the opposite sign.", "The reference was relaxed with its symmetry held, and is given with its own axes, origin and order of sites.", "The ideal field comes from the path's steepest slope of the energy against the polarisation, with the whole crystal turning over at once. Real crystals switch at far lower fields, by moving the walls between domains, if they don't break down first.", "The search went on to far references, which take a large shear, or a shift of over 1.2 Å for some atom or 0.56 Å as a root mean square.", "Of six far references that were found, DFT was given only the nearest two.", "References were sought only in the crystal's primitive cell. An antipolar order that needs a larger cell wasn't tried, and could lie far lower, even below the crystal.", "Spin–orbit coupling, which the path leaves out, may narrow the gap along it, and if it closes the gap the polarisation doesn't hold.", "The tests that give the known error had no compound of Np.", "Beside a near reference, a far one is taken for the top of the polar well only where a firm path with a low barrier leads to it.", "The remaining notes are on the crystal's structure and ground state.", "A partly filled 5f shell has several states in r²SCAN, and a calculation can end in one that is up to 0.1 eV per atom above the lowest, with another gap and another ranking of the magnetic orders.", "The ground state's moments on neptunium are the spins alone, without the orbital moments that spin–orbit coupling brings. The real moments on neptunium, and their order, may be quite different, or they may vanish.", "r²SCAN puts the filled 5f levels of neptunium too high and the empty ones too low, so the real gap may be much wider than r²SCAN's, as it was by 1.5 to 2 eV in our tests of three dioxides.", "With spin–orbit coupling a gap in r²SCAN is usually too narrow, so it needn't be nearer the real one than the gap without.", "r²SCAN can choose the wrong magnetic order, or give one to a crystal that really has none."], "caution": "Some of these results are doubtful; see the notes after them.", "values": {"spontaneous_polarisation_μC_per_cm2": null, "switching_barrier_upper_bound_meV_per_atom": 246, "polar_well_depth_upper_bound_meV_per_atom": 140, "ideal_switching_field_upper_bound_MV_per_cm": 207, "polarisation_by_this_route_μC_per_cm2": 42.9, "its_components_along_the_axes_μC_per_cm2": {"c": -42.9}, "quanta_between_branches_μC_per_cm2": {"c": 19.1}, "shifts_along_the_polarisation_Å": {"Np": 0.0, "I": 0.05, "O1": 0.32, "O2": -0.22, "O3": 0.45, "O4": -0.27, "O5": -0.29}, "reference_band_gap_eV": 0.16, "reference_energy_above_the_crystal_meV_per_atom": 140, "reference_structure": {"space_group": "Pnma", "cell": {"a": 14.257, "b": 5.845, "c": 5.767}, "sites": [["Np", "4c", 0.0103, 0.25, 0.2493], ["I", "4c", 0.24, 0.25, 0.4228], ["O", "4a", 0, 0, 0], ["O", "4b", 0, 0, 0.5], ["O", "4c", 0.3486, 0.25, 0.2585], ["O", "8d", 0.1764, 0.0279, 0.2697]]}}, "structure": {"cell": {"a": 13.911, "b": 6.029, "c": 5.582}, "sites": [["Np", "4a", 0.0296, 0.249, 0], ["I", "4a", 0.2184, 0.509, 0.491], ["O", "4a", 0.0126, 1.0062, 0.1931], ["O", "4a", 0.0459, 0.49, 0.7896], ["O", "4a", 0.141, 0.7395, 0.4189], ["O", "4a", 0.1739, 0.3133, 0.2701], ["O", "4a", 0.176, 0.1012, 0.83]], "relaxed_in": "r²SCAN", "starting_structure": "a measured one from the Crystallography Open Database"}, "ground_state": {"method": "r²SCAN", "program": "dft", "energy_above_hull_meV_per_atom": 2, "magnetic_order": "ferromagnetic", "kind_of_order_is_decided_in_this_method": false}, "notes_on_the_results": {"notes": ["The polarisation is given as this route's and not as the crystal's, since the route carries so little charge for its barrier that a field is unlikely to drive it.", "The shifts of the crystal's sites run from the reference to the crystal, and are measured from the mean of the O atoms. The largest shift in any direction is 0.83 Å, of O.", "The path has a hump, 49% of the way from the crystal to the reference. It may be far smaller or absent on a better path, and another route could be easier. Without the hump, the barrier would be the reference's own height.", "The path has a gap at every point that was calculated.", "Another reference, in space group Pnma, lies 331 meV per atom above the crystal. It gives no polarisation, since its moments aren't the crystal's.", "Another reference, in space group Pnna, lies 389 meV per atom above the crystal. It gives no polarisation, since its moments aren't the crystal's.", "A far one, in space group C2/c, lies 89.6 meV per atom above the crystal. It gives no polarisation, since the unrelaxed points of so long a path would hold the crystal at under 97% of its volume, and this project calculates it at normal pressure only.", "A far one, in space group P4_2/ncm, lies 223 meV per atom above the crystal. It gives no polarisation, since it came out with no gap, or one under 0.15 eV, which in a magnet may be a failing of the calculation.", "The remaining notes are on the crystal's structure and ground state.", "The magnetic order is undecided, since the lowest states are too close to rank with confidence."]}, "run_times": {"this_property": ["r²SCAN relaxation, 14 runs (28 atoms): from 32 s (40 k-points, 2 steps) to 35 min (24 k-points, spin-polarised, 22 steps) on 16 vCPUs (Intel Xeon), summing to 1.7 h.", "r²SCAN single point, 3 runs (28 atoms): from 37 s (80 k-points) to 2.3 min (80 k-points, spin-polarised) on 16 vCPUs (Intel Xeon), summing to 5.1 min.", "r²SCAN relaxation, unconverged (28 atoms, 24 k-points, spin-polarised, 30 steps): 11 min on 16 vCPUs (Intel Xeon).", "r²SCAN single point with band energies, 7 runs (28 atoms): from 20 s (60 k-points, bands at 20 k-points) to 3.6 min (80 k-points, bands at 86 k-points, spin-polarised) on 16 vCPUs, summing to 10 min.", "r²SCAN single point with Berry-phase polarisation, 13 runs (28 atoms, 50 k-points, spin-polarised): 2.5 to 6.0 min each on 16 vCPUs (Intel Xeon), summing to 52 min.", "r²SCAN relaxation, with its SCF unconverged (28 atoms, 24 k-points, spin-polarised, 3 steps): 5.8 min on 16 vCPUs (Intel Xeon).", "Together these used 50 vCPU-hours."]}}